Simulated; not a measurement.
{"formula": "Sc3I7Cl", "space_group": "Cm", "property": "Bader charges", "method": {"name": "r²SCAN+rVV10, with Bader's analysis of the density", "program": "our DFT code", "known_error": "In our tests on over 100 crystals, our DFT code's and VASP's mean charges of an element differed by 0.01 e in the median, and by about 0.3 e at most, in perchlorates, where our DFT code's match a calculation with all the electrons."}, "notes": ["A Bader charge is not an oxidation state: in a salt it's usually smaller, and in an alloy it also counts how the atoms share the space.", "Our own script averages the atoms' charges, and gives any maximum of the density on a bond between two like atoms of a non-metal or metalloid to those atoms.", "Electrons between the atoms, as in an electride, count as an atom's unless the density has a maximum there.", "The values leave out spin–orbit coupling.", "The remaining notes are on the crystal's structure and ground state.", "Without a U, r²SCAN+rVV10 can turn an insulating oxide or halide with moments into a metal.", "r²SCAN+rVV10 can give a metal moments that are too large, or that the real one lacks, and can choose the wrong order."], "caution": "The crystal's structure or ground state is in some doubt; see the notes after the results.", "structure": {"cell": {"a": 14.014, "b": 8.083, "c": 9.772, "beta": 135.81}, "sites": [["Sc", "2a", 0, 0, 0], ["Sc", "4b", 0.2427, 0.2442, 0.9973], ["I", "2a", 0.4524, 0, 0.2454], ["I", "2a", 0.54, 0, 0.7535], ["I", "2a", 0.9556, 0, 0.2533], ["I", "4b", 0.2047, 0.2506, 0.25], ["I", "4b", 0.2896, 0.2511, 0.7532], ["Cl", "2a", 0.0643, 0, 0.8041]], "relaxed_in": "r²SCAN+rVV10", "starting_structure": "a calculated one from the Alexandria database"}, "values": {"mean_charges_e": {"Sc": 1.74, "I": -0.63, "Cl": -0.79}, "mean_basin_volumes_Å3": {"Sc": 11.7, "I": 45.5, "Cl": 31.9}}, "ground_state": {"method": "r²SCAN+rVV10", "program": "our DFT code", "energy_above_hull_meV_per_atom": 29, "magnetic_order": "ferromagnetic", "kind_of_order_is_decided_in_this_method": false}, "notes_on_the_results": {"notes": ["The remaining notes are on the crystal's structure and ground state.", "The magnetic order is undecided, since the lowest states are too close to rank with confidence.", "The ground state's Fermi level lies about 0.3 eV above a gap of about 1.7 eV, with 1 electron between them for every 11 atoms."]}, "run_times": {"this_property": ["Our DFT code, r²SCAN+rVV10 single point with Bader charges (11 atoms, 256 k-points, spin-polarised): 3.4 min on 16 vCPUs (Intel Xeon)."]}}